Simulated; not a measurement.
{"material": "amorphous Sb₂₆Ge₁₈Se₅₆", "nominal_atomic_percent": {"Ge": 18.0, "Sb": 26.0, "Se": 56.0}, "how_its_cells_were_made": "A learned potential (a NEP) cooled 6 melts of about 100 atoms (starting temperature 1200 K) at 0.7 K/ps, under 0.3 GPa, and another, PET-MAD, annealed them. VASP, in r²SCAN+rVV10 without spin, then relaxed each glass's atoms and volume at 0 K. The melts were cooled under a load, which was chosen to bring six trial glasses near their measured densities. So fast a quench leaves more disorder than a real glass has, and the composition may really crystallise or unmix.", "cells": 6, "density": {"method": "The volume that VASP's r²SCAN+rVV10 gave after the learned potential's quench.", "known_error": "It was about 4% under the measured density in 32 chalcogenide glasses and films.", "g_per_cm3": 4.93}, "thermal_conductivity": {"method": "Calculated by the harmonic theory of Allen and Feldman, in r²SCAN+rVV10 without spin, by our plane-wave PAW DFT code. That relaxed each cell's atoms again at its volume, to 0.003 eV/Å, and found its force constants by perturbation theory, at 300 eV and Γ. They were interpolated to 4×4×4 wavevectors, with the long-ranged forces of the Born charges. Those forces are left out in cell 4, and the levels there are smeared by 0.05 eV. A mode's diffusivity sums its couplings to the others by the heat flux, and we gave that sum's delta function a Gaussian's standard deviation of 0.36 to 0.37 meV, which is four spacings of the lower half of the modes. The modes have Bose–Einstein statistics, and the structure is frozen at every temperature. Anharmonicity, the long free paths of sound waves, any electrons' heat and a film's interfaces are left out.", "known_error": "It usually reads low, and it failed its check on changes. For about 35 chalcogenide glasses and films at room temperature, it gave a median of about 0.75 of the measured value, and 0.6 to 1.15 for eight in ten. Most bulk selenides read about 0.7, as did Ge₂Sb₂Te₅, the best-measured film, while one laboratory's films and two Te-rich glasses mostly read high. It followed the changes among bulk Ge–Ga–Se glasses, but among like tellurides it did worse than assuming none. Other temperatures are unchecked, and many such glasses soften or crystallise below 600 K.", "numerical_tests": "In tests on about ten chalcogenide cells, another k-point moved the value at 300 K by up to 4%, and the recommended 500 eV by about 1% at most. Leaving out the Born charges' forces lowered it by 2 to 6%. VASP's force constants, with our own sum, gave 7% more in one cell. Twice the atoms moved GeSe₂'s by −1 ± 3%.", "at_300_k_w_per_m_k": 0.156, "its_standard_error_over_the_cells": 0.003, "by_cell_at_300_k_w_per_m_k": {"1": 0.149, "2": 0.155, "3": 0.17, "4": 0.152, "5": 0.157, "6": 0.154}, "thermal_diffusivity_at_300_k_mm2_per_s": 0.118, "by_temperature_w_per_m_k": {"100 K": 0.142, "150 K": 0.15, "200 K": 0.153, "250 K": 0.155, "300 K": 0.156, "400 K": 0.157, "500 K": 0.158, "600 K": 0.158}, "notes_on_the_results": {"cautions": ["Cell 4: Its response to a field was very uneven, or off by over 10% by the program's estimate, so it was run again without the field."]}}, "minimum_thermal_conductivity": {"method": "Cahill and Pohl's formula, for comparison, with the speeds of sound from Voigt's averages of VASP's r²SCAN+rVV10 elastic constants. For those a learned potential proposed how the ions follow a strain.", "known_error": "It reads high. For about 35 chalcogenides, the value at 300 K was a median 1.3 times the measured one, and 1.1 to 2.1 for eight in ten. Such cells' Young's moduli average about 14% under the measured ones, so the speeds are probably a little low.", "longitudinal_and_transverse_speeds_km_per_s": [2.34, 1.27], "at_300_k_w_per_m_k": 0.28, "at_high_temperature_w_per_m_k": 0.28}, "thermodynamics": {"method": "Our harmonic sums over the same r²SCAN+rVV10 modes of our DFT code, at constant volume.", "known_error": "They weren't checked against measurements. They leave out anharmonicity, expansion, the glass transition and the configurational entropy.", "heat_capacity_j_per_g_k": {"100 K": 0.205, "150 K": 0.239, "200 K": 0.255, "250 K": 0.264, "300 K": 0.269, "400 K": 0.274, "500 K": 0.276, "600 K": 0.277}, "vibrational_entropy_at_300_k_j_per_k_and_mole_of_atoms": 42.9, "zero_point_energy_mev_per_atom": 24.3}, "vibrations": {"method": "Our sums over the same harmonic r²SCAN+rVV10 modes and Allen–Feldman diffusivities of our DFT code, with the cells pooled. A participation ratio is 1 where all atoms share a mode's energy equally.", "known_error": "They weren't checked against measurements. In four cells of various glasses, VASP's wavenumbers agreed within about 5 cm⁻¹ (root mean square). So small a cell describes the lowest band poorly, and overstates a localised mode's participation ratio.", "columns": ["per cent of the modes", "their mean diffusivity in mm²/s", "per cent of the conductivity at 300 K", "their mean participation ratio at Γ", "per cent of the infrared intensity at Γ, by the Born charges of cells 1, 2, 3, 5 and 6"], "by_wavenumber_per_cm": {"0 to 20": [2.5, 0.473, 10.4, 0.39, 0.4], "20 to 40": [8.8, 0.293, 22.7, 0.48, 1.9], "40 to 60": [11.3, 0.216, 21.6, 0.47, 3.4], "60 to 80": [12.4, 0.159, 17.4, 0.45, 5.8], "80 to 100": [11.1, 0.11, 10.7, 0.42, 6.0], "100 to 120": [7.7, 0.076, 5.1, 0.33, 5.8], "120 to 140": [4.6, 0.044, 1.8, 0.19, 5.5], "140 to 160": [4.1, 0.029, 1.0, 0.11, 7.8], "160 to 180": [5.7, 0.04, 1.9, 0.15, 14.6], "180 to 200": [8.4, 0.045, 3.1, 0.21, 13.3], "200 to 220": [8.6, 0.039, 2.7, 0.19, 9.3], "220 to 240": [3.5, 0.016, 0.5, 0.08, 4.9], "240 to 260": [3.2, 0.016, 0.4, 0.07, 6.4], "260 to 280": [3.7, 0.017, 0.5, 0.07, 7.4], "280 to 300": [3.4, 0.012, 0.3, 0.06, 5.7], "300 to 320": [0.9, 0.007, 0.0, 0.05, 1.5], "320 to 340": [0.1, 0.004, 0.0, 0.02, 0.3]}}, "dielectric_response": {"method": "Perturbation theory in r²SCAN+rVV10 by our DFT code, on one shifted k-point, with the ions' part from the harmonic modes at Γ. One soft mode can dominate that part in a cell, so these are medians over cells 1, 2, 3, 5 and 6.", "known_error": "These weren't checked against measurements, and defect levels in a quenched cell's gap can inflate them. In 99 chalcogenide cells the electronic constant was a median 6% above that of a method in VASP, and the static one 9%. In cells 2, 3 and 6, the program warned that the k-points may be too few for this response.", "electronic_dielectric_constant": 10.1, "static_dielectric_constant": 21.5, "mean_born_charges_e": {"Ge": 2.31, "Sb": 2.43, "Se": -1.88}}, "run_times": ["r²SCAN+rVV10 relaxation, perturbation theory with a field and Allen–Feldman sums in our DFT code, 6 runs (100 atoms): 1,019 to 1,212 s each on 16 vCPUs (AMD EPYC).", "r²SCAN+rVV10 relaxation, perturbation theory and Allen–Feldman sums in our DFT code (100 atoms): 905 s on 16 vCPUs (AMD EPYC)."]}